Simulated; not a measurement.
{"formula": "SrGa2(SeO3)4", "space_group": "P-1", "property": "band gap under pressure", "method": {"name": "r²SCAN, from cells of slightly less and more volume with the shape and atoms relaxed, at 0 K", "program": "dft", "known_error": "In our tests of r²SCAN on nine mostly stiff crystals without moments, the gap's dE/d ln V was on average 1.0 eV from the measured one and its dE/dP 7 meV per GPa, though a soft crystal's error per GPa can be many times that."}, "notes": ["The remaining notes are on the crystal's structure and ground state.", "The gap in r²SCAN is typically 20 to 30% too narrow, by our tests."], "structure": {"cell": {"a": 5.148, "b": 6.886, "c": 14.879, "alpha": 85.79, "beta": 89.32, "gamma": 84.36}, "sites": [["Sr", "2i", 0.0725, 0.0067, 0.2507], ["Ga", "1a", 0, 0, 0], ["Ga", "1b", 0, 0, 0.5], ["Ga", "2i", 0.466, 0.4982, 0.249], ["Se", "2i", 0.0325, 0.5559, 0.6218], ["Se", "2i", 0.0372, 0.4445, 0.8797], ["Se", "2i", 0.4617, 0.1975, 0.5856], ["Se", "2i", 0.4849, 0.1961, 0.0834], ["O", "2i", 0.0015, 0.282, 0.9688], ["O", "2i", 0.0705, 0.7148, 0.5316], ["O", "2i", 0.121, 0.6516, 0.2061], ["O", "2i", 0.1927, 0.6519, 0.7073], ["O", "2i", 0.2027, 0.063, 0.6043], ["O", "2i", 0.2166, 0.9286, 0.8933], ["O", "2i", 0.2864, 0.3843, 0.3521], ["O", "2i", 0.2944, -0.0113, 0.4166], ["O", "2i", 0.2994, 1.0039, 0.081], ["O", "2i", 0.3606, 0.3929, 0.8561], ["O", "2i", 0.3972, 0.2542, 0.1907], ["O", "2i", 0.4958, 0.7514, 0.3051]], "relaxed_in": "r²SCAN", "starting_structure": "a calculated one from the Open Quantum Materials Database"}, "values": {"gap_slope_with_pressure_meV_per_GPa": -18.3, "gap_slope_with_log_volume_eV": 1.07, "least_direct_gap_slope_with_log_volume_eV": 1.0, "hydrostatic_bulk_modulus_GPa": 58.7}, "ground_state": {"method": "r²SCAN", "program": "dft", "energy_above_hull_meV_per_atom": 0, "band_gap_eV": 4.67, "magnetic_order": "none"}, "notes_on_the_results": {"notes": ["With 2% less and more volume (steps of 0.02 in ln V), and the shape and atoms relaxed, the pressure changes by +1.23 and −1.12 GPa, which is a bulk modulus of 58.7 GPa. Each 1% of volume changes a by 0.17%, b by 0.46% and c by 0.33%, and the angles too.", "The r²SCAN gap changes by −23 meV when squeezed and by +20 meV when stretched, so dE/d ln V is 1.07 eV and dE/dP is −18.3 meV per GPa.", "The least direct gap changes by −21 meV when squeezed and by +19 meV when stretched, so its dE/d ln V is 1.00 eV and its dE/dP is −17.1 meV per GPa."]}, "run_times": {"this_property": ["r²SCAN relaxation in a fixed cell, 9 runs (38 atoms, 80 k-points): from 81 s (3 steps) to 5.4 min (6 steps) on 16 vCPUs (Intel Xeon), summing to 24 min.", "r²SCAN single point with band energies, 3 runs (38 atoms, 24 k-points): from 34 s (bands at 42 k-points) to 38 s (bands at 56 k-points) on 16 vCPUs (Intel Xeon), summing to 1.8 min.", "Together these used 6.9 vCPU-hours."]}}